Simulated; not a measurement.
{"series": "Exchange of hydroxide, oxide or water for L, with a charge of 0, to give As(V) with 2 × L, at a net charge of −1", "what_changes": "the ligand L", "about": "These values are gathered from the members' own records, and the series may have further members that aren't given here. A pair of members is compared in the methods that have both. The methods disagree on it if two put it in opposite orders, each by more than any stated margin, and it's otherwise too close to tell if one is within that margin. Signs are counted likewise. A percentage is null where the mean size is within the margin. Agreement between methods doesn't show that they're right.", "quantities": [{"quantity": "log₁₀ K of exchange, with 12 outer waters", "methods_and_checks": ["Single points in def2-TZVPD and SMD water, with any CCSD(T) in a local approximation (DLPNO) and near its basis limit, on B3LYP-D4's structures and vibrations of the lowest forms that a learned potential proposed, at 25 °C. Any CCSD(T) has ωB97M-V's outer waters. All methods share their arrangements, which scatter by about 6 kJ/mol a solute, so small differences between members may be chance. We found too few measured constants of this sort to check it. As a rough guide, this is the check of our binding constants. Against 553 binding constants that were measured, or follow from measured constants, ωB97M-V's values with 12 outer waters were 2.5 powers of ten off on average (50% of their mean size), with a mean error of +1.8."], "members": [{"member": "acetate, as C₂H₄O₂", "note": "[AsO₂(C₂H₃O₂)(OH)]⁻ + C₂H₄O₂ ⇌ [AsO(C₂H₃O₂)₂(OH)₂]⁻. Its record lists a doubt.", "ωB97M-V": -4.3, "PBE0-D3(BJ)": -5.8, "r²SCAN-D4": -4.7, "CCSD(T)": -7.0}, {"member": "catecholate, as C₆H₆O₂", "note": "[As(C₆H₄O₂)(OH)₄]⁻ + C₆H₆O₂ ⇌ [As(C₆H₄O₂)₂(OH)₂]⁻ + 2 H₂O.", "ωB97M-V": 4.9, "PBE0-D3(BJ)": 6.3, "r²SCAN-D4": 5.0}, {"member": "glycinate, as C₂H₅NO₂", "note": "[As(C₂H₄NO₂)(OH)₅]⁻ + C₂H₅NO₂ ⇌ [AsO(C₂H₄NO₂)₂(OH)₂]⁻ + 2 H₂O.", "ωB97M-V": -7.7, "PBE0-D3(BJ)": -4.8, "r²SCAN-D4": -7.1, "CCSD(T)": -3.3}, {"member": "malonate, as C₃H₄O₄", "note": "[As(C₃H₂O₄)(OH)₄]⁻ + C₃H₄O₄ ⇌ [As(C₃H₃O₄)₂(OH)₄]⁻.", "ωB97M-V": -0.3, "PBE0-D3(BJ)": -3.6, "r²SCAN-D4": -1.5}, {"member": "oxalate, as C₂H₂O₄", "note": "[As(C₂O₄)(OH)₄]⁻ + C₂H₂O₄ ⇌ [As(C₂O₄)₂(OH)₂]⁻ + 2 H₂O.", "ωB97M-V": -0.9, "PBE0-D3(BJ)": -0.5, "r²SCAN-D4": -1.9, "CCSD(T)": 0.5}, {"member": "peroxide, as H₂O₂", "note": "[AsO₂(HO₂)(OH)]⁻ + H₂O₂ ⇌ [AsO₂(HO₂)₂]⁻ + H₂O.", "ωB97M-V": -2.2, "PBE0-D3(BJ)": -2.4, "r²SCAN-D4": -2.5, "CCSD(T)": -1.6}, {"member": "phosphate, as H₃PO₄", "note": "[As(HPO₄)(OH)₄]⁻ + H₃PO₄ ⇌ [As(H₂PO₄)₂(OH)₄]⁻.", "ωB97M-V": -4.3, "PBE0-D3(BJ)": -5.5, "r²SCAN-D4": -5.0}, {"member": "silicate, as H₄SiO₄", "note": "[AsO₂(H₃SiO₄)(OH)]⁻ + H₄SiO₄ ⇌ [AsO₂(H₃SiO₄)₂]⁻ + H₂O.", "ωB97M-V": -3.3, "PBE0-D3(BJ)": -4.1, "r²SCAN-D4": -4.8, "CCSD(T)": -3.4}], "agreement": {"margin": 0.5, "all methods": {"on_each_member's_sign": {"agree": 6, "disagree": 0, "too_close_to_tell": 2}, "on_each_pair's_order": {"agree": 19, "disagree": 4, "too_close_to_tell": 5}}, "PBE0-D3(BJ) against ωB97M-V": {"on_each_member's_sign": {"agree": 6, "disagree": 0, "too_close_to_tell": 2}, "on_each_pair's_order": {"agree": 22, "disagree": 4, "too_close_to_tell": 2}, "mean_difference": -0.288, "mean_absolute_difference_as_percent_of_the_mean_size": 41.9, "mean_absolute_difference_in_changes_between_members_as_percent_of_their_mean_size": 53.0}, "r²SCAN-D4 against ωB97M-V": {"on_each_member's_sign": {"agree": 7, "disagree": 0, "too_close_to_tell": 1}, "on_each_pair's_order": {"agree": 24, "disagree": 0, "too_close_to_tell": 4}, "mean_difference": -0.55, "mean_absolute_difference_as_percent_of_the_mean_size": 20.8, "mean_absolute_difference_in_changes_between_members_as_percent_of_their_mean_size": 19.7}, "CCSD(T) against ωB97M-V": {"on_each_member's_sign": {"agree": 4, "disagree": 0, "too_close_to_tell": 1}, "on_each_pair's_order": {"agree": 8, "disagree": 1, "too_close_to_tell": 1}, "mean_difference": 0.72, "mean_absolute_difference_as_percent_of_the_mean_size": 50.0, "mean_absolute_difference_in_changes_between_members_as_percent_of_their_mean_size": 100.0}}}, {"quantity": "log₁₀ K of exchange, with no outer waters", "methods_and_checks": ["Single points in def2-TZVPD and SMD water, with any CCSD(T) in a local approximation (DLPNO) and near its basis limit, on B3LYP-D4's structures and vibrations of the lowest forms that a learned potential proposed, at 25 °C. Each species' form was chosen by ωB97M-V, allowing for outer waters, and so needn't be its lowest without them, or in another method. We found too few measured constants of this sort to check it. As a rough guide, this is the check of our binding constants. Against 553 binding constants that were measured, or follow from measured constants, ωB97M-V's values with no outer waters were 9.3 powers of ten off on average (185% of their mean size), with a mean error of +9.3."], "members": [{"member": "acetate, as C₂H₄O₂", "note": "[AsO₂(C₂H₃O₂)(OH)]⁻ + C₂H₄O₂ ⇌ [AsO(C₂H₃O₂)₂(OH)₂]⁻. Its record lists a doubt.", "ωB97M-V": -4.0, "PBE0-D3(BJ)": -3.0, "r²SCAN-D4": -2.0, "LC-ωPBE-D3(BJ)": -4.1, "CCSD(T)": -6.6}, {"member": "catecholate, as C₆H₆O₂", "note": "[As(C₆H₄O₂)(OH)₄]⁻ + C₆H₆O₂ ⇌ [As(C₆H₄O₂)₂(OH)₂]⁻ + 2 H₂O.", "ωB97M-V": 6.2, "PBE0-D3(BJ)": 6.3, "r²SCAN-D4": 6.3, "LC-ωPBE-D3(BJ)": 6.7}, {"member": "glycinate, as C₂H₅NO₂", "note": "[As(C₂H₄NO₂)(OH)₅]⁻ + C₂H₅NO₂ ⇌ [AsO(C₂H₄NO₂)₂(OH)₂]⁻ + 2 H₂O.", "ωB97M-V": -2.5, "PBE0-D3(BJ)": -0.2, "r²SCAN-D4": -2.2, "LC-ωPBE-D3(BJ)": -1.4, "CCSD(T)": 1.9}, {"member": "malonate, as C₃H₄O₄", "note": "[As(C₃H₂O₄)(OH)₄]⁻ + C₃H₄O₄ ⇌ [As(C₃H₃O₄)₂(OH)₄]⁻.", "ωB97M-V": -3.1, "PBE0-D3(BJ)": -4.0, "r²SCAN-D4": -2.3, "LC-ωPBE-D3(BJ)": -4.2}, {"member": "oxalate, as C₂H₂O₄", "note": "[As(C₂O₄)(OH)₄]⁻ + C₂H₂O₄ ⇌ [As(C₂O₄)₂(OH)₂]⁻ + 2 H₂O.", "ωB97M-V": 3.6, "PBE0-D3(BJ)": 4.0, "r²SCAN-D4": 3.7, "LC-ωPBE-D3(BJ)": 4.3, "CCSD(T)": 5.1}, {"member": "peroxide, as H₂O₂", "note": "[AsO₂(HO₂)(OH)]⁻ + H₂O₂ ⇌ [AsO₂(HO₂)₂]⁻ + H₂O.", "ωB97M-V": -3.6, "PBE0-D3(BJ)": -3.5, "r²SCAN-D4": -2.4, "LC-ωPBE-D3(BJ)": -4.0, "CCSD(T)": -3.0}, {"member": "phosphate, as H₃PO₄", "note": "[As(HPO₄)(OH)₄]⁻ + H₃PO₄ ⇌ [As(H₂PO₄)₂(OH)₄]⁻.", "ωB97M-V": 0.9, "PBE0-D3(BJ)": 1.1, "r²SCAN-D4": 2.1, "LC-ωPBE-D3(BJ)": 1.0}, {"member": "silicate, as H₄SiO₄", "note": "[AsO₂(H₃SiO₄)(OH)]⁻ + H₄SiO₄ ⇌ [AsO₂(H₃SiO₄)₂]⁻ + H₂O.", "ωB97M-V": -1.0, "PBE0-D3(BJ)": -0.5, "r²SCAN-D4": -0.7, "LC-ωPBE-D3(BJ)": -0.6, "CCSD(T)": -1.1}], "agreement": {"margin": 0.5, "all methods": {"on_each_member's_sign": {"agree": 6, "disagree": 1, "too_close_to_tell": 1}, "on_each_pair's_order": {"agree": 21, "disagree": 2, "too_close_to_tell": 5}}, "PBE0-D3(BJ) against ωB97M-V": {"on_each_member's_sign": {"agree": 6, "disagree": 0, "too_close_to_tell": 2}, "on_each_pair's_order": {"agree": 24, "disagree": 1, "too_close_to_tell": 3}, "mean_difference": 0.462, "mean_absolute_difference_as_percent_of_the_mean_size": 22.1, "mean_absolute_difference_in_changes_between_members_as_percent_of_their_mean_size": 23.4}, "r²SCAN-D4 against ωB97M-V": {"on_each_member's_sign": {"agree": 8, "disagree": 0}, "on_each_pair's_order": {"agree": 22, "disagree": 0, "too_close_to_tell": 6}, "mean_difference": 0.75, "mean_absolute_difference_as_percent_of_the_mean_size": 24.1, "mean_absolute_difference_in_changes_between_members_as_percent_of_their_mean_size": 18.2}, "LC-ωPBE-D3(BJ) against ωB97M-V": {"on_each_member's_sign": {"agree": 8, "disagree": 0}, "on_each_pair's_order": {"agree": 25, "disagree": 0, "too_close_to_tell": 3}, "mean_difference": 0.15, "mean_absolute_difference_as_percent_of_the_mean_size": 17.7, "mean_absolute_difference_in_changes_between_members_as_percent_of_their_mean_size": 19.0}, "CCSD(T) against ωB97M-V": {"on_each_member's_sign": {"agree": 4, "disagree": 1}, "on_each_pair's_order": {"agree": 8, "disagree": 1, "too_close_to_tell": 1}, "mean_difference": 0.76, "mean_absolute_difference_as_percent_of_the_mean_size": 62.6, "mean_absolute_difference_in_changes_between_members_as_percent_of_their_mean_size": 87.6}}}, {"quantity": "the product's shortest bond from the centre to that ligand, in Å", "methods_and_checks": ["B3LYP-D4 in C-PCM water, with no outer waters. Each species' form was chosen by ωB97M-V, allowing for outer waters, and so needn't be its lowest without them, or in another method."], "members": [{"member": "acetate, as C₂H₄O₂", "note": "In [AsO(C₂H₃O₂)₂(OH)₂]⁻.", "B3LYP-D4": 1.99}, {"member": "catecholate, as C₆H₆O₂", "note": "In [As(C₆H₄O₂)₂(OH)₂]⁻.", "B3LYP-D4": 1.871}, {"member": "glycinate, as C₂H₅NO₂", "note": "In [AsO(C₂H₄NO₂)₂(OH)₂]⁻.", "B3LYP-D4": 2.085}, {"member": "malonate, as C₃H₄O₄", "note": "In [As(C₃H₃O₄)₂(OH)₄]⁻.", "B3LYP-D4": 2.011}, {"member": "oxalate, as C₂H₂O₄", "note": "In [As(C₂O₄)₂(OH)₂]⁻.", "B3LYP-D4": 1.889}, {"member": "peroxide, as H₂O₂", "note": "In [AsO₂(HO₂)₂]⁻.", "B3LYP-D4": 1.83}, {"member": "phosphate, as H₃PO₄", "note": "In [As(H₂PO₄)₂(OH)₄]⁻.", "B3LYP-D4": 1.87}, {"member": "silicate, as H₄SiO₄", "note": "In [AsO₂(H₃SiO₄)₂]⁻.", "B3LYP-D4": 1.771}]}]}